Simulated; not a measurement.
{"series": "Guests put into the same voids of amorphous Ni₅₅W₄₅, in which only the guest changes", "guest": "Be", "host": "amorphous Ni₅₅W₄₅", "what": "One extra Be atom, put in turn into each cell's roomiest void and the roomiest that lies 4.5 Å or more from that, and the lowest way that was found out of the place in which it comes to rest. That can be the site of a host atom, which it has pushed away. These are single hops, often uphill or with neighbours moving too, and not a path across the film.", "method": "Plane-wave PAW DFT in our DFT code, in neutral cells at the host's own lattice, with a Gaussian smearing of 0.1 eV and no vibrational terms. r²SCAN relaxed the atoms to about 0.025 eV/Å, and ran climbing-image elastic bands to 0.06, at the one k-point (¼, ¼, ¼) and without the program's default test that a top has only one unstable direction. Its energies are single points with a search for lower electronic states, on a shifted 2×2×2 mesh, with a smooth cutoff centred on 510 eV, and are extrapolated to no smearing. PBEsol and RPBE have the same structures, scaled to the host's volume in that functional, with no relaxation or search of their own, so a very low barrier can come out negative. They start from r²SCAN's state, or for a foreign guest from V to Ni afresh, with a moment on it.", "search": "The learned potential PET-MAD-S 1.6 let the guest fall, up to six times, to any lower state that it found within 2 Å or behind a barrier under 0.3 eV. It then pulled it in up to 16 directions until it rested in a well 2 Å or more away, and relaxed up to six of those paths. r²SCAN ran up to four of the lowest. From r²SCAN's start, another learned potential then made bands to up to 32 points around the guest, and r²SCAN ran up to three of the lowest. Where r²SCAN met a lower start, both searches proposed again from there, for up to six rounds in all. r²SCAN's lowest band from the last start that moves the guest 1.8 Å or more is given, with any that ends in a well preferred.", "definitions": "The solution energy is the cell's with the guest, less the host's and that of an atom of the guest's element. Where the host relaxed to a lower state once the guest was taken out, that state is the reference (host_settled_by_eV). The barrier is the path's top over its start, and the top over the element is the sum of those two. Any settling of the glass along the path counts in its top and end. An element's reference is its crystal, relaxed in each functional: hexagonal close-packed Be. A rate is (kT/h) exp(−barrier/kT), with that prefactor assumed, for a guest that is already at the start. It ignores the hop back, and so is no rate of diffusion. Neighbours lie within 0.45 Å of the sum of the two covalent radii. Charges and volumes are Bader's, and are null where the program warned of unstable basins at or beside the guest, and for Be, whose charges proved erratic. Moments are Hirshfeld's, and in a host that is otherwise no magnet a small one on the cell alone may be an artefact. atoms_near lists those within 3.6 Å of the guest, by their x, y and z from it in Å. band is at the one k-point, and gives each image's distance of the guest from its start in Å, and its energy in eV. Of the other bands, an unfinished one was usually stopped as too high, so its top is no saddle, and one to no well ends under 0.05 eV below its top. band's_warnings are the program's own codes. estimated_change_at_a_relaxed_volume_eV comes from the pressures and the bulk modulus, and isn't included in any value.", "lab_check": "This missed its check. In 16 scored cases in glasses of metals alone, the main method's mean barrier was on average 48% from the measured activation energy of diffusion (Hahn et al., 1987; Dörner and Mehrer, 1991; Sharma et al., 1994; Faupel et al., 2003; Rigoni et al., 2024), and too low in all, where our mark was 20%. So these single hops' barriers and rates shouldn't be taken for those of long-range diffusion. Changes between guests in one glass were off by a mean of 0.18 eV, or 65% of their measured size, and 8 of the 8 over 0.3 eV had the right sign. Ag's mean barrier in CuZr was 32% over a doubtful measurement that we had set aside beforehand. No solution energy was checked.", "known_errors": "Sites differ, so in nitrides and carbides a case's mean solution energy has a standard error of about 0.24 eV (34% of its typical size), and its mean barrier one of 0.23 eV (18%). In other hosts those are 0.16 eV (26%) and 0.18 eV (16%). A missed path leaves a barrier too high, and a missed site leaves a solution energy too high and usually its barrier too low. A settling of the glass that no run exposed counts as binding, and leaves a solution energy too low. The later rounds of the search lowered the first round's top by over 0.1 eV in 161 of 791 voids. In 5% of hops the motion across the top is chiefly the host's, so the barrier of the guest's own step may differ. In 15 cases, a search twice as hard from another seed moved 90 solution energies by a mean of 0.24 eV (31% of their mean size): 22 down and 14 up by over 0.1 eV, and at worst by 2.0. It moved 88 barriers by a mean of 0.29 eV (22% of their mean size): 22 down and 24 up by over 0.1 eV, and at worst by 2.5. It moved those 15 cases' mean barriers by a mean of 0.16 eV (12% of their mean size). Going from the one k-point to the mesh moved 1309 barriers of voids and vacancies by a mean of 0.05 eV (5% of their mean size), and a 3×3×3 mesh then moved 16 voids' barriers by a mean of 0.02 eV (1% of their mean size). VASP's r²SCAN, on the same structures, differed from 23 barriers by a mean of 0.005 eV (0.5% of their mean size). The test of a top's order left 13 voids' barriers unchanged, 12 of them in metallic glasses. Three more, in trial cells of nitrides, gave no comparison, as the repeat found a lower start. No larger cell was tried.", "the_host": {"cells": "3 periodic cells with no surface, chosen from four or five for a low energy and no strong Bragg peak, though so small a cell can be partly ordered or demixed. Learned potentials quenched them from the melt (NEP89, under 1 GPa, at about 2 and 30 K/ps; PET-MAD-S 1.6 at about 60 K/ps). The learned PET-MAD-S 1.6 annealed each briefly and kept whichever of 520 or more local disturbances, swaps of unlike atoms among them, lowered it, and r²SCAN relaxed it to about zero stress. Such a glass can still settle further, and a deposited film can be more porous, less pure or crystalline.", "atoms_in_a_cell": {"Ni": 55, "W": 45}, "in_r²SCAN_without_spin": {"density_g_cm3": 14.75, "one_cell's_rough_bulk_modulus_GPa": 280, "states_at_the_Fermi_level_per_eV_and_atom": 0.85, "mean_Bader_charges_e": {"Ni": -0.38, "W": 0.46}}}, "over_the_voids": {"solution_energy_eV": {"count": 6, "mean": {"r²SCAN": -0.5, "PBEsol": -0.49, "RPBE": -0.45}, "r²SCAN's_range": [-0.87, -0.14], "r²SCAN's_standard_error": 0.13, "methods'_agreement_beyond_0.05_eV": {"on_each_member's_sign": {"agree": 6, "disagree": 0}, "on_each_pair's_order": {"agree": 13, "disagree": 0, "too_close_to_tell": 2}}}, "barrier_eV": {"count": 6, "mean": {"r²SCAN": 1.29, "PBEsol": 1.27, "RPBE": 1.12}, "r²SCAN's_range": [0.91, 2.14], "r²SCAN's_standard_error": 0.2, "methods'_agreement_beyond_0.05_eV": {"on_each_member's_sign": {"agree": 6, "disagree": 0}, "on_each_pair's_order": {"agree": 12, "disagree": 0, "too_close_to_tell": 3}}}, "top_over_the_element_eV": {"count": 6, "mean": {"r²SCAN": 0.79, "PBEsol": 0.77, "RPBE": 0.68}, "r²SCAN's_range": [0.14, 1.48], "r²SCAN's_standard_error": 0.24, "methods'_agreement_beyond_0.05_eV": {"on_each_member's_sign": {"agree": 5, "disagree": 0, "too_close_to_tell": 1}, "on_each_pair's_order": {"agree": 13, "disagree": 0, "too_close_to_tell": 2}}}}, "voids": [{"cell": 1, "solution_energy_eV": {"r²SCAN": -0.87, "PBEsol": -0.95, "RPBE": -0.82}, "barrier_eV": {"r²SCAN": 1.02, "PBEsol": 0.97, "RPBE": 0.89}, "top_over_the_element_eV": {"r²SCAN": 0.14, "PBEsol": 0.02, "RPBE": 0.07}, "end_over_start_eV": {"r²SCAN": 0.39, "PBEsol": 0.45, "RPBE": 0.37}, "log10_of_the_hop's_rate_per_s": {"100 °C": {"r²SCAN": -0.8, "PBEsol": -0.2, "RPBE": 0.9, "spread": 1.7}, "400 °C": {"r²SCAN": 5.5, "PBEsol": 5.9, "RPBE": 6.5, "spread": 1.0}}, "in_r²SCAN": {"start's_distance_from_the_void_Å": 0.4, "at_the_start": {"neighbours": {"Ni": {"count": 4, "shortest_Å": 2.11, "mean_Å": 2.18}, "W": {"count": 4, "shortest_Å": 2.37, "mean_Å": 2.45}}, "charge_e": null, "moment_μB": 0.0, "atoms_near": "Ni -0.66 -1.49 1.35; Ni -1.31 1.42 -0.90; Ni 0.74 0.30 -1.99; Ni 2.26 -0.42 -0.44; W 0.37 -2.16 -0.91; W -1.08 0.92 1.95; W 1.12 2.16 -0.09; W 1.75 0.45 1.83; Ni -2.12 -1.82 -0.67; Ni 1.77 -2.06 1.76; W -1.56 -0.31 -2.91; Ni -2.97 -0.66 1.41; Ni 0.20 -0.76 3.38; Ni -1.12 3.17 0.89"}, "host_atoms_displaced_over_1_Å_at_the_start": {}, "rise_in_the_cell's_pressure_on_insertion_GPa": 1.1, "estimated_change_at_a_relaxed_volume_eV": {"solution_energy": -0.02, "barrier": -0.02}, "at_the_top": {"neighbours": {"Ni": {"count": 3, "shortest_Å": 2.1, "mean_Å": 2.27}, "W": {"count": 4, "shortest_Å": 2.39, "mean_Å": 2.48}}, "charge_e": null, "moment_μB": 0.0, "atoms_near": "Ni 2.02 -0.32 0.46; Ni -1.58 1.30 0.53; W 0.07 -2.38 0.26; W -1.78 -0.30 -1.71; W 0.92 2.03 1.18; W 0.34 2.03 -1.48; Ni 0.58 -1.62 -1.97; Ni -0.62 -1.47 2.42; Ni -2.33 -1.89 0.47; Ni 2.69 1.68 -0.70; Ni 0.37 0.43 -3.25; W 1.57 0.17 3.00; W -1.16 0.86 3.08; Ni 1.92 -2.19 1.87; Ni 2.55 -2.41 -0.52"}, "moving_most_across_the_top": "the guest", "at_the_end": {"neighbours": {"Ni": {"count": 5, "shortest_Å": 2.1, "mean_Å": 2.31}, "W": {"count": 5, "shortest_Å": 2.42, "mean_Å": 2.56}}, "charge_e": null, "moment_μB": 0.0}, "jump_Å": 2.18, "neighbours_left_behind": 4, "other_atoms_that_moved_over_1_Å": ["Ni 2.1", "Ni 2.0", "Ni 1.2", "Ni 1.2"], "band": [[0.0, 0.0], [0.1, 0.64], [0.4, 0.59], [0.4, 0.38], [1.2, 1.0], [2.0, 0.46], [2.2, 0.37]], "other_bands'_tops_eV": ["1.36", "1.36", "1.42", "1.42", "1.52 (unfinished)"], "moved_with_spin": false, "rise_in_the_cell's_pressure_from_start_to_top_GPa": 0.48}}, {"cell": 1, "solution_energy_eV": {"r²SCAN": -0.14, "PBEsol": -0.09, "RPBE": -0.11}, "barrier_eV": {"r²SCAN": 1.62, "PBEsol": 1.53, "RPBE": 1.42}, "top_over_the_element_eV": {"r²SCAN": 1.48, "PBEsol": 1.43, "RPBE": 1.31}, "end_over_start_eV": {"r²SCAN": 0.7, "PBEsol": 0.69, "RPBE": 0.64}, "log10_of_the_hop's_rate_per_s": {"100 °C": {"r²SCAN": -9.0, "PBEsol": -7.7, "RPBE": -6.2, "spread": 2.8}, "400 °C": {"r²SCAN": 1.0, "PBEsol": 1.7, "RPBE": 2.5, "spread": 1.5}}, "in_r²SCAN": {"start's_distance_from_the_void_Å": 0.1, "at_the_start": {"neighbours": {"Ni": {"count": 2, "shortest_Å": 2.05, "mean_Å": 2.06}, "W": {"count": 7, "shortest_Å": 2.3, "mean_Å": 2.45}}, "charge_e": null, "moment_μB": 0.0, "atoms_near": "Ni -1.71 -0.22 -1.12; Ni 0.95 -1.62 -0.86; W -0.65 2.13 -0.56; W 1.28 -0.93 1.69; W 2.06 0.80 -0.70; W -1.23 0.43 1.96; W -1.27 -2.21 0.27; W 0.23 0.58 -2.58; W 1.10 1.83 1.59; Ni -2.94 1.47 0.34; Ni 3.21 -1.41 -0.25"}, "host_atoms_displaced_over_1_Å_at_the_start": {}, "rise_in_the_cell's_pressure_on_insertion_GPa": 1.5, "estimated_change_at_a_relaxed_volume_eV": {"solution_energy": -0.03, "barrier": -0.03}, "at_the_top": {"neighbours": {"Ni": {"count": 3, "shortest_Å": 2.24, "mean_Å": 2.39}, "W": {"count": 5, "shortest_Å": 2.17, "mean_Å": 2.38}}, "charge_e": null, "moment_μB": 0.0, "atoms_near": "W -0.97 -1.50 -1.23; Ni 1.44 -0.32 -1.68; W -0.49 1.86 1.17; W 2.10 0.55 0.77; Ni -0.87 0.83 -2.08; W -0.25 -0.51 2.43; Ni 0.33 -2.35 0.86; W -2.62 0.35 0.33; Ni -2.12 -1.96 1.10; Ni -2.14 2.58 -0.66; W 0.20 3.08 -1.50; W 2.70 -2.12 0.10; Ni 0.98 -2.90 -1.61"}, "moving_most_across_the_top": "the guest", "at_the_end": {"neighbours": {"Ni": {"count": 3, "shortest_Å": 2.05, "mean_Å": 2.27}, "W": {"count": 6, "shortest_Å": 2.21, "mean_Å": 2.43}}, "charge_e": null, "moment_μB": 0.0}, "jump_Å": 2.46, "neighbours_left_behind": 5, "other_atoms_that_moved_over_1_Å": [], "band": [[0.0, 0.0], [0.0, 0.02], [0.2, 0.34], [0.7, 1.15], [1.3, 1.58], [1.7, 1.7], [1.9, 1.63], [2.1, 1.24], [2.4, 0.81], [2.5, 0.74]], "other_bands'_tops_eV": ["1.70", "1.70", "1.83", "1.90", "1.94"], "moved_with_spin": false, "rise_in_the_cell's_pressure_from_start_to_top_GPa": 0.58}}, {"cell": 2, "solution_energy_eV": {"r²SCAN": -0.73, "PBEsol": -0.72, "RPBE": -0.67}, "barrier_eV": {"r²SCAN": 0.91, "PBEsol": 0.91, "RPBE": 0.81}, "top_over_the_element_eV": {"r²SCAN": 0.18, "PBEsol": 0.19, "RPBE": 0.14}, "end_over_start_eV": {"r²SCAN": -0.32, "PBEsol": -0.37, "RPBE": -0.35}, "log10_of_the_hop's_rate_per_s": {"100 °C": {"r²SCAN": 0.6, "PBEsol": 0.6, "RPBE": 1.9, "spread": 1.3}, "400 °C": {"r²SCAN": 6.3, "PBEsol": 6.4, "RPBE": 7.1, "spread": 0.8}}, "in_r²SCAN": {"start's_distance_from_the_void_Å": 1.0, "at_the_start": {"neighbours": {"Ni": {"count": 3, "shortest_Å": 2.04, "mean_Å": 2.17}, "W": {"count": 5, "shortest_Å": 2.35, "mean_Å": 2.55}}, "charge_e": null, "moment_μB": 0.0, "atoms_near": "Ni -0.56 -1.95 -0.22; Ni -0.98 1.00 -1.67; Ni -1.65 -0.56 1.51; W 0.51 0.74 2.18; W 1.28 -0.26 -2.07; W 0.96 2.28 -0.17; W -1.66 1.90 0.55; Ni -2.55 -0.63 -0.67; Ni 2.71 0.62 0.40; W 2.15 -1.91 0.14; W 0.48 -1.98 2.29; W -1.18 -1.36 -2.55"}, "host_atoms_displaced_over_1_Å_at_the_start": {}, "rise_in_the_cell's_pressure_on_insertion_GPa": 1.19, "estimated_change_at_a_relaxed_volume_eV": {"solution_energy": -0.02, "barrier": -0.02}, "at_the_top": {"neighbours": {"Ni": {"count": 5, "shortest_Å": 2.0, "mean_Å": 2.21}, "W": {"count": 4, "shortest_Å": 2.36, "mean_Å": 2.7}}, "charge_e": null, "moment_μB": 0.0, "atoms_near": "Ni 0.32 1.37 -1.42; Ni -0.47 -0.63 1.92; Ni 1.21 -1.63 0.43; Ni -1.08 -2.00 -0.17; W -0.37 2.08 1.07; W 0.18 -1.22 -2.11; Ni -2.19 1.31 -0.70; W 1.74 0.58 2.34; W 2.60 -0.22 -1.49; W 2.26 2.14 0.26; W -2.67 0.67 1.70; Ni -1.38 0.72 -2.97; Ni -3.32 -0.93 -0.45"}, "moving_most_across_the_top": "the guest", "at_the_end": {"neighbours": {"Ni": {"count": 7, "shortest_Å": 2.19, "mean_Å": 2.34}, "W": {"count": 3, "shortest_Å": 2.59, "mean_Å": 2.62}}, "charge_e": null, "moment_μB": 0.0}, "jump_Å": 2.62, "neighbours_left_behind": 4, "other_atoms_that_moved_over_1_Å": ["Ni 2.0", "Ni 1.2"], "band": [[0.0, 0.0], [0.5, 0.32], [0.7, 0.75], [1.4, 0.97], [2.0, 0.54], [2.5, -0.17], [2.6, -0.29]], "other_bands'_tops_eV": ["0.97", "0.98", "2.97 (unfinished)"], "moved_with_spin": false, "rise_in_the_cell's_pressure_from_start_to_top_GPa": 0.47}}, {"cell": 2, "took_the_site_of_a_host_atom": "Ni", "solution_energy_eV": {"r²SCAN": -0.18, "PBEsol": -0.17, "RPBE": -0.12}, "barrier_eV": {"r²SCAN": 1.0, "PBEsol": 0.98, "RPBE": 0.83}, "top_over_the_element_eV": {"r²SCAN": 0.82, "PBEsol": 0.82, "RPBE": 0.7}, "end_over_start_eV": {"r²SCAN": -0.07, "PBEsol": -0.08, "RPBE": -0.16}, "log10_of_the_hop's_rate_per_s": {"100 °C": {"r²SCAN": -0.6, "PBEsol": -0.4, "RPBE": 1.7, "spread": 2.3}, "400 °C": {"r²SCAN": 5.7, "PBEsol": 5.8, "RPBE": 6.9, "spread": 1.2}}, "in_r²SCAN": {"start's_distance_from_the_void_Å": 2.3, "at_the_start": {"neighbours": {"Ni": {"count": 3, "shortest_Å": 2.14, "mean_Å": 2.22}, "W": {"count": 7, "shortest_Å": 2.39, "mean_Å": 2.67}}, "charge_e": null, "moment_μB": 0.0, "atoms_near": "Ni -0.31 -0.50 -2.06; Ni 0.85 2.09 -0.03; Ni -1.56 1.61 0.39; W 0.44 -1.73 1.58; W 0.21 1.06 2.26; W 2.06 0.58 -1.57; W -2.05 -1.66 -0.28; W -0.98 1.74 -1.91; W 2.64 -0.42 0.79; Ni 0.25 -2.64 -0.95; W -2.17 -0.13 1.98"}, "host_atoms_displaced_over_1_Å_at_the_start": {"Ni": 1, "W": 1}, "rise_in_the_cell's_pressure_on_insertion_GPa": 1.5, "estimated_change_at_a_relaxed_volume_eV": {"solution_energy": -0.04, "barrier": -0.01}, "at_the_top": {"neighbours": {"Ni": {"count": 3, "shortest_Å": 1.99, "mean_Å": 2.08}, "W": {"count": 5, "shortest_Å": 2.34, "mean_Å": 2.44}}, "charge_e": null, "moment_μB": 0.0, "atoms_near": "Ni 0.93 -0.81 -1.56; Ni -1.07 1.68 0.11; Ni 1.36 1.76 -0.39; W 0.89 -1.82 1.18; W 0.67 0.96 2.05; W -1.73 -0.25 1.70; W -1.51 -1.90 -0.55; W -0.54 1.11 -2.26; W 3.12 -0.60 0.41; Ni -3.13 0.94 -0.83; Ni 0.80 -3.08 -1.25; W 2.85 0.58 -1.95"}, "moving_most_across_the_top": "Ni, 2.0 Å from the guest", "at_the_end": {"neighbours": {"Ni": {"count": 4, "shortest_Å": 1.96, "mean_Å": 2.14}, "W": {"count": 5, "shortest_Å": 2.32, "mean_Å": 2.48}}, "charge_e": null, "moment_μB": 0.0}, "jump_Å": 3.33, "neighbours_left_behind": 7, "other_atoms_that_moved_over_1_Å": ["Ni 2.0"], "band": [[0.0, 0.0], [0.6, 1.02], [0.5, 0.76], [0.7, 0.8], [1.2, 0.9], [1.7, 0.71], [2.3, 0.23], [2.2, 0.55], [2.3, 0.86], [2.7, 0.41], [3.3, -0.04]], "other_bands'_tops_eV": ["1.10", "1.10", "1.36 (unfinished)", "1.44 (unfinished)", "1.75 (unfinished)"], "moved_with_spin": false, "rise_in_the_cell's_pressure_from_start_to_top_GPa": 0.28}}, {"cell": 3, "solution_energy_eV": {"r²SCAN": -0.73, "PBEsol": -0.7, "RPBE": -0.67}, "barrier_eV": {"r²SCAN": 2.14, "PBEsol": 2.12, "RPBE": 1.89}, "top_over_the_element_eV": {"r²SCAN": 1.41, "PBEsol": 1.42, "RPBE": 1.22}, "end_over_start_eV": {"r²SCAN": 1.34, "PBEsol": 1.33, "RPBE": 1.23}, "log10_of_the_hop's_rate_per_s": {"100 °C": {"r²SCAN": -16.0, "PBEsol": -15.8, "RPBE": -12.6, "spread": 3.4}, "400 °C": {"r²SCAN": -2.9, "PBEsol": -2.7, "RPBE": -1.0, "spread": 1.9}}, "in_r²SCAN": {"start's_distance_from_the_void_Å": 0.4, "at_the_start": {"neighbours": {"Ni": {"count": 5, "shortest_Å": 2.03, "mean_Å": 2.11}, "W": {"count": 4, "shortest_Å": 2.36, "mean_Å": 2.5}}, "charge_e": null, "moment_μB": 0.0, "atoms_near": "Ni 1.01 -0.92 1.50; Ni -0.60 1.95 -0.30; Ni -1.84 -0.20 -1.01; Ni -0.77 0.65 1.89; Ni 2.05 -0.26 -0.83; W 0.21 -2.15 -0.93; W 1.58 1.59 1.04; W 0.08 0.67 -2.39; W -2.02 -1.34 1.19; Ni -2.75 1.48 0.76; W 2.09 2.37 -1.49; Ni -0.28 -3.03 1.82"}, "host_atoms_displaced_over_1_Å_at_the_start": {}, "rise_in_the_cell's_pressure_on_insertion_GPa": 1.32, "estimated_change_at_a_relaxed_volume_eV": {"solution_energy": -0.03, "barrier": -0.04}, "at_the_top": {"neighbours": {"Ni": {"count": 5, "shortest_Å": 1.99, "mean_Å": 2.22}, "W": {"count": 3, "shortest_Å": 2.18, "mean_Å": 2.43}}, "charge_e": null, "moment_μB": 0.0, "atoms_near": "Ni 1.76 0.63 0.69; Ni 0.40 -1.65 1.14; W -2.13 0.33 0.37; Ni -0.24 1.97 0.96; Ni -0.90 1.24 -1.66; W 1.03 -0.65 -1.93; Ni -1.66 -1.08 -1.66; W 0.36 0.36 2.79; Ni -1.93 -2.20 0.54; W 2.90 -1.27 -0.11; W -0.06 -2.99 -1.35; Ni 2.76 1.24 -1.60; Ni 0.10 3.32 -1.10"}, "moving_most_across_the_top": "the guest", "at_the_end": {"neighbours": {"Ni": {"count": 4, "shortest_Å": 1.92, "mean_Å": 2.2}, "W": {"count": 4, "shortest_Å": 2.17, "mean_Å": 2.33}}, "charge_e": null, "moment_μB": 0.0}, "jump_Å": 4.15, "neighbours_left_behind": 8, "other_atoms_that_moved_over_1_Å": [], "band": [[0.0, 0.0], [0.7, 0.93], [1.8, 2.14], [2.5, 1.78], [2.9, 1.49], [3.1, 0.98], [3.3, 0.44], [3.2, 0.99], [3.1, 1.53], [3.7, 1.63], [4.2, 1.39]], "band's_warnings": ["neb_end_point"], "other_bands'_tops_eV": ["2.14", "2.14", "2.18", "2.40", "2.40"], "moved_with_spin": false, "rise_in_the_cell's_pressure_from_start_to_top_GPa": 0.78}}, {"cell": 3, "solution_energy_eV": {"r²SCAN": -0.37, "PBEsol": -0.34, "RPBE": -0.29}, "barrier_eV": {"r²SCAN": 1.07, "PBEsol": 1.09, "RPBE": 0.92}, "top_over_the_element_eV": {"r²SCAN": 0.7, "PBEsol": 0.75, "RPBE": 0.63}, "end_over_start_eV": {"r²SCAN": 0.64, "PBEsol": 0.65, "RPBE": 0.55}, "log10_of_the_hop's_rate_per_s": {"100 °C": {"r²SCAN": -1.5, "PBEsol": -1.9, "RPBE": 0.5, "spread": 2.4}, "400 °C": {"r²SCAN": 5.1, "PBEsol": 5.0, "RPBE": 6.3, "spread": 1.3}}, "in_r²SCAN": {"start's_distance_from_the_void_Å": 0.2, "at_the_start": {"neighbours": {"Ni": {"count": 4, "shortest_Å": 2.01, "mean_Å": 2.06}, "W": {"count": 5, "shortest_Å": 2.33, "mean_Å": 2.56}}, "charge_e": null, "moment_μB": 0.0, "atoms_near": "Ni 1.48 0.08 -1.36; Ni -1.11 1.38 1.00; Ni 1.06 0.41 1.75; Ni -0.75 1.32 -1.45; W -1.12 -1.42 1.48; W -0.98 -1.71 -1.39; W 1.60 -1.76 0.61; W -2.74 0.20 -0.43; W 1.41 2.40 -0.23; Ni 3.07 0.30 0.49; Ni -0.04 -0.08 -3.32; Ni -0.96 0.66 3.26; Ni 1.17 -2.04 -2.59"}, "host_atoms_displaced_over_1_Å_at_the_start": {}, "rise_in_the_cell's_pressure_on_insertion_GPa": 1.26, "estimated_change_at_a_relaxed_volume_eV": {"solution_energy": -0.02, "barrier": -0.03}, "at_the_top": {"neighbours": {"Ni": {"count": 5, "shortest_Å": 1.96, "mean_Å": 2.33}, "W": {"count": 3, "shortest_Å": 2.32, "mean_Å": 2.39}}, "charge_e": null, "moment_μB": 0.0, "atoms_near": "Ni 1.10 1.36 -0.88; W -1.83 -0.94 -1.07; Ni 0.53 1.22 1.95; Ni 0.58 -2.31 -0.07; W -1.46 -0.55 1.80; Ni 0.63 -1.04 -2.11; W 1.61 -0.95 1.62; Ni -1.27 1.99 -0.91; Ni -1.59 2.12 1.42; Ni -0.52 0.84 -2.84; W 2.92 -0.69 -0.98; Ni 2.75 1.21 1.04; Ni -0.33 -2.68 2.25; W -3.38 1.02 0.10"}, "moving_most_across_the_top": "the guest", "at_the_end": {"neighbours": {"Ni": {"count": 4, "shortest_Å": 1.98, "mean_Å": 2.18}, "W": {"count": 6, "shortest_Å": 2.32, "mean_Å": 2.62}}, "charge_e": null, "moment_μB": 0.0}, "jump_Å": 2.71, "neighbours_left_behind": 5, "other_atoms_that_moved_over_1_Å": [], "band": [[0.0, 0.0], [0.1, 0.1], [0.5, 0.66], [1.1, 0.98], [1.6, 0.95], [1.9, 0.85], [2.2, 0.66], [2.5, 0.64], [2.7, 0.61]], "other_bands'_tops_eV": ["0.98", "1.39 (to no well)", "1.36 (unfinished)", "1.40 (unfinished)"], "moved_with_spin": false, "rise_in_the_cell's_pressure_from_start_to_top_GPa": 0.69}}], "run_times": ["a search for paths on the learned potential PET-MAD-S 1.6 (101 atoms): 3,146 s on 16 vCPUs (AMD EPYC).", "r²SCAN relaxations and elastic bands in our DFT code, for a guest in a void, 12 runs (101 atoms): 31 to 122 s each on one H100.", "searches for saddles and their ends with a learned potential, and not DFT, 6 runs (101 atoms): 51 to 237 s each on one shared H100.", "searches for lower electronic states, and single points in r²SCAN, PBEsol and RPBE, in our DFT code, 7 runs (100 to 101 atoms): 49 to 155 s each on one H100.", "r²SCAN relaxation of an element's crystal in our DFT code (2 atoms): 7 s on 8 vCPUs (AMD EPYC).", "PBEsol relaxation of an element's crystal in our DFT code (2 atoms): 6 s on 8 vCPUs (AMD EPYC).", "RPBE relaxation of an element's crystal in our DFT code (2 atoms): 6 s on 8 vCPUs (AMD EPYC).", "searches for lower electronic states, and single points in r²SCAN, PBEsol and RPBE, in our DFT code, 2 runs (100 atoms): 46 to 49 s each on one H200."]}